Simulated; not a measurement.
{"title": "The resistivity that dilute Cu adds to VSi2", "method": "Plane-wave PAW DFT in our DFT code, at 570 eV with a Fermi–Dirac smearing of 0.1 eV. In a small cell of 72 sites, r²SCAN relaxed each defect from one or more shaken starts with no symmetry, and the lowest end was searched for lower electronic and magnetic states in each functional but LAK, which is run without spin, and only where r²SCAN finds no moment. A moment that gains under 0.01 eV is dropped. That form, and up to two within 0.2 eV of it, were then relaxed with their symmetry held in a large cell of 243 sites at the crystal's own lattice, which chose between them. The resistivity is that of a lone defect in the infinite metal, to all orders in the large cell's self-consistent potential (on 4×4×4 k-points), and is averaged over its equivalent sites and orientations. One at.% is one defect for each 100 of the crystal's atoms. PBEsol, RPBE and LAK take the same structure, scaled to their own volume of the crystal. It's the cold, dilute limit, with no phonons, clusters or Kondo effect, and with no spin–orbit coupling unless that is named.", "our tests": "In our r²SCAN tests on about ten symmetric defects in six good metals, a denser mesh or a smearing of 0.04 eV changed the resistivity by at most 2%, and a cell of half the size by at most 4% (or 5% for one very weak scatterer). On 28 impurities' places, about twice as many fresh starts of the same kinds found nothing lower by more than about 0.01 eV, but other kinds of start often did. The functionals' spread is no bound on the error. Where H, B, C, N, O, F, P, S, Cl or Ar stands for a host atom, it was also searched from farther off that site. That found a lower form or pair at about one site in five, as their records say. Other guests had that search only in a few roomy hosts. About 600 of the searched sites also had a wider search in VASP, which led to a still lower form or pair at about 4% of them, so some of the rest probably have one too.", "lab check": "This method passed its lab check on elemental metals. The main method differed from the measured residual resistivities of 67 solutes and vacancies, in 12 elemental metals, by 30% on average, where our limit for passing is 35%. The 6 vacancies were off by a factor of 1.6 on average (5 too high), and the 12 solutes in cobalt by a factor of 1.6 on average (11 too low). The worst was a magnetic solute, too low by a factor of 4.9 in r²SCAN, but within a quarter in three other functionals. The main method differed from 6 less certain values, among them Ru's only two, by a factor of 2.3 on average. We found no measurement for Rh, Ir or a compound.", "host": {"formula": "VSi2", "structure": "C40", "space group": "P6_222 (180)", "a, b and c in r²SCAN, Å": [4.529, 4.529, 6.33]}, "defects": [{"defect": "Cu on the V site", "the added resistivity in the dilute limit, in µΩ·cm per at.%, as a mean over directions": {"r²SCAN": 73.4, "PBEsol": 67.2, "RPBE": 70.2, "LAK": 78.9}, "the methods' range, as % of their mean": 16, "that resistivity along each axis, in r²SCAN": {"a": 92.4, "c": 35.3}, "that resistivity from the small cell, in r²SCAN": {"relaxed": 73.6, "with the host's atoms left on their sites": 72.4}, "the relaxed defect, in r²SCAN": {"nearest atoms' distances from it, Å (and those of their sites in the perfect crystal)": ["4 Si at 2.52 (2.49)", "4 Si at 2.66 (2.60)", "2 Si at 2.72 (2.64)", "4 V at 3.09 (3.10)"], "largest move of a host atom, Å": 0.07, "swelling of the crystal at a fixed number of sites, Å³, from the stress": 1.3, "Bader charge, e": 0.0, "host atoms' median Bader charges, e": {"V": 0.88, "Si": -0.44}}, "search": {"starts": 1}, "doubts": ["Some of these results are doubtful; see the notes after them."], "notes_on_the_results": {"doubts": ["Defects add very much in this crystal, as they do in semimetals. The value is only the slope at vanishing concentration, with the pure, cold crystal's Fermi level. A whole at.% would shift and blur the bands, and may add far less, as it may at room temperature."]}}, {"defect": "Cu on the Si site", "the added resistivity in the dilute limit, in µΩ·cm per at.%, as a mean over directions": {"r²SCAN": 38.5, "PBEsol": 33.8, "RPBE": 34.8, "LAK": 43.0}, "the methods' range, as % of their mean": 25, "that resistivity along each axis, in r²SCAN": {"a": 47.1, "c": 21.3}, "that resistivity from the small cell, in r²SCAN": {"relaxed": 37.5, "with the host's atoms left on their sites": 41.0}, "the relaxed defect, in r²SCAN": {"nearest atoms' distances from it, Å (and those of their sites in the perfect crystal)": ["2 Si at 2.41 (2.48)", "1 Si at 2.51 (2.61)", "2 Si at 2.51 (2.62)", "2 V at 2.56 (2.48)", "1 V at 2.67 (2.59)", "2 V at 2.68 (2.63)"], "largest move of a host atom, Å": 0.11, "swelling of the crystal at a fixed number of sites, Å³, from the stress": 1.2, "Bader charge, e": -0.36, "host atoms' median Bader charges, e": {"V": 0.88, "Si": -0.44}}, "search": {"starts": 1}, "doubts": ["Some of these results are doubtful; see the notes after them."], "notes_on_the_results": {"doubts": ["Defects add very much in this crystal, as they do in semimetals. The value is only the slope at vanishing concentration, with the pure, cold crystal's Fermi level. A whole at.% would shift and blur the bands, and may add far less, as it may at room temperature."]}}], "where it sits": {"about": "Each place's energy over the lowest one's, in eV, with any host atom that it replaces returned to the crystal. Vibrations are left out, and this doesn't say how much dissolves. The energies depend on the host's chemical potentials, and are given at the two outer bounds, where one of its own point defects costs nothing. A compound that forms a second phase first can stop an eV or more short of either. A functional is left out if those defects lack it, or if in it they would form by themselves. A place that is lowest at both bounds is lowest at any composition, and otherwise these don't settle it.", "at the bound that is rich in V": {"on the V site": {"r²SCAN": 2.79, "PBEsol": 2.79, "RPBE": 2.64}, "on the Si site": {"r²SCAN": 0.0, "PBEsol": 0.0, "RPBE": 0.0}}, "at the bound that is rich in Si": {"on the V site": {"r²SCAN": 0.0, "PBEsol": 0.0, "RPBE": 0.0}, "on the Si site": {"r²SCAN": 2.47, "PBEsol": 2.53, "RPBE": 2.22}}, "halfway between those": {"on the V site": {"r²SCAN": 0.16, "PBEsol": 0.13, "RPBE": 0.21}, "on the Si site": {"r²SCAN": 0.0, "PBEsol": 0.0, "RPBE": 0.0}}}, "series": ["The resistivity of Cu in place of an atom in conductors for wiring (those whose own defects typically add over 60 µΩ·cm per at.%)", "The resistivity of foreign atoms on the V site of VSi2", "The resistivity of foreign atoms on the Si site of VSi2"], "structures, in r²SCAN": {"crystal": {"primitive vectors, Å": [[4.5288, 0.0, 0.0], [-2.2644, 3.9221, 0.0], [0.0, 0.0, 6.3297]], "atoms, Å": ["V -1.1322 1.961 1.0549", "V 1.1322 1.961 5.2747", "V 2.2644 0 3.1648", "Si 2.2644 2.6445 3.1648", "Si -1.158 3.2833 5.2747", "Si 1.158 3.2833 1.0549", "Si 0 1.2775 3.1648", "Si 3.4224 0.6388 5.2747", "Si 1.1064 0.6388 1.0549"], "supercell, in primitive vectors": [[3, 0, 0], [0, 3, 0], [0, 0, 3]]}, "Cu on the V site": {"place in the crystal, Å": [-1.132, 1.961, 1.055], "nearest atoms, from there": ["Cu 0 0 0", "Si 1.129 -0.651 2.157", "Si 0.001 1.304 -2.157", "Si -1.129 0.651 2.157", "Si -0.001 -1.304 -2.157", "Si 2.304 -1.333 -0.016", "Si -0.002 2.662 0.016", "Si -2.304 1.333 -0.016", "Si 0.002 -2.662 0.016", "Si 2.353 1.358 0", "Si -2.353 -1.358 0", "V 2.254 0 -2.108", "V 1.127 1.952 2.108", "V -1.127 -1.952 2.108", "V -2.254 0 -2.108", "Si -1.129 3.231 2.117", "Si 2.233 -2.593 -2.117", "Si -2.233 2.593 -2.117", "Si 1.129 -3.231 2.117", "Si 3.387 0.679 2.115", "Si 2.282 2.594 -2.115", "Si -3.387 -0.679 2.115", "Si -2.282 -2.594 -2.115", "V 3.382 -1.944 2.102", "V 0.008 3.9 -2.102", "V -3.382 1.944 2.102", "V -0.008 -3.9 -2.102"]}, "Cu on the Si site": {"place in the crystal, Å": [2.264, 2.645, 3.165], "nearest atoms, from there": ["Cu 0 -0.052 0", "Si -1.079 0.619 -2.05", "Si 1.079 0.619 2.05", "Si 0 2.463 0", "Si -2.173 -1.305 0.002", "Si 2.173 -1.305 -0.002", "V -1.165 -0.686 2.185", "V 1.165 -0.686 -2.185", "V -2.312 1.309 0.009", "V 2.312 1.309 -0.009", "V 0 -2.717 0", "Si -1.108 1.902 2.099", "Si 1.108 1.902 -2.099", "Si 1.132 -1.988 2.099", "Si -1.132 -1.988 -2.099", "V -1.129 3.244 -2.103", "V 1.129 3.244 2.103", "V -3.398 -0.688 -2.109", "V 3.398 -0.688 2.109", "Si -1.164 -3.281 2.12", "Si 1.164 -3.281 -2.12", "Si -3.43 0.64 2.118", "Si 3.43 0.64 -2.118", "V -1.127 -0.682 -4.218", "V 1.127 -0.682 4.218", "Si -1.104 0.651 4.233", "Si 1.104 0.651 -4.233"]}}, "run_times": ["r²SCAN relaxation of the perfect crystal in our DFT code (9 atoms): 11 s on 8 vCPUs (AMD EPYC).", "r²SCAN relaxations from several starts, without symmetry, in our DFT code, 2 runs (72 atoms): 633 to 804 s each on 16 vCPUs (Intel Xeon, Intel Xeon 6975P-C).", "r²SCAN search for lower electronic states in our DFT code, 2 runs (72 atoms): 299 to 1,059 s each on 16 vCPUs (AMD EPYC, Intel Xeon Platinum 8259CL).", "PBEsol stresses of the perfect crystal, for its volume, in our DFT code (9 atoms): 23 s on 8 vCPUs (AMD EPYC).", "PBEsol search for lower electronic states in our DFT code, 2 runs (72 atoms): 270 to 309 s each on 16 vCPUs (AMD EPYC 9755, Intel Xeon 6975P-C).", "RPBE stresses of the perfect crystal, for its volume, in our DFT code (9 atoms): 23 s on 8 vCPUs (AMD EPYC).", "RPBE search for lower electronic states in our DFT code, 2 runs (72 atoms): 205 to 222 s each on 16 vCPUs (AMD EPYC, Intel Xeon 6975P-C).", "r²SCAN relaxation in our DFT code, 2 runs (243 atoms): 542 to 1,364 s each on 16 vCPUs (AMD EPYC 9755, Intel Xeon 6975P-C).", "r²SCAN residual resistivity in our DFT code, 5 runs (72 to 243 atoms): 151 to 3,260 s each on 16 vCPUs (Intel Xeon, Intel Xeon 6975P-C).", "PBEsol residual resistivity in our DFT code (243 atoms): 755 s on 16 vCPUs (AMD EPYC).", "RPBE residual resistivity in our DFT code, in which at least one calculation stopped for want of memory, 2 runs: 112 to 657 s each on 16 vCPUs (Intel Xeon 6975P-C).", "RPBE residual resistivity in our DFT code, 2 runs (243 atoms): 44 to 47 s each on one H100.", "LAK stresses of the perfect crystal, for its volume, in our DFT code (9 atoms): 27 s on 8 vCPUs (AMD EPYC).", "LAK residual resistivity in our DFT code, in which at least one calculation stopped for want of memory, 2 runs: 178 to 394 s each on 16 vCPUs (AMD EPYC 9755, Intel Xeon).", "LAK residual resistivity in our DFT code, 2 runs (243 atoms): 50 to 69 s each on one H100.", "r²SCAN single point on the perfect supercell in our DFT code, 2 runs (72 to 243 atoms): 14 to 76 s each on 16 vCPUs (AMD EPYC).", "PBEsol single point on the perfect supercell in our DFT code (243 atoms): 58 s on 16 vCPUs (AMD EPYC).", "RPBE single point on the perfect supercell in our DFT code (243 atoms): 62 s on 16 vCPUs (AMD EPYC).", "r²SCAN stresses of the perfect crystal, for its volume, in our DFT code (9 atoms): 35 s on 8 vCPUs (AMD EPYC).", "r²SCAN residual resistivity in our DFT code, in which at least one calculation stopped for want of memory: 142 s on 16 vCPUs (AMD EPYC).", "r²SCAN residual resistivity in our DFT code (243 atoms): 53 s on one H100.", "PBEsol residual resistivity in our DFT code, in which at least one calculation stopped for want of memory: 86 s on 16 vCPUs (AMD EPYC).", "PBEsol residual resistivity in our DFT code (243 atoms): 43 s on one H100."]}